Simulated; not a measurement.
{"formula": "TaCrGaC", "space_group": "P6_3mc", "property": "orbital make-up of the electronic states", "method": {"name": "r²SCAN, with Löwdin's projections of the states", "program": "our DFT code", "known_error": "In our tests on 61 crystals, our DFT code and VASP agreed within 0.05 eV on a centre and 1 point on a share nine times in ten, but another choice of orbitals often changes a share by 10 to 60% of itself, and typically moves a centre by 0.1 eV, or by 0.3 for an early metal's d and 0.7 for a metal's p."}, "notes": ["Our DFT code projects the states on free atoms' orbitals, made orthogonal by Löwdin's method, and our own script averages over energy, so counts and shares are approximate.", "A shell's centre is the mean energy of the middle 80% of its filled states, over all its element's atoms, and its marks are the means around their 10% and 90% points. Its count includes its share of the bonds, so a formally empty shell has one too.", "Energies are from the Fermi level, and states are counted down to −17 eV. A shell may have gaps between its marks, so its centre is a mean and needn't be a level. Weight in a distant band can pull a mark far out, and the centre too.", "Densities of states are of both spins, and are converged to about 5%, except beside narrow peaks and in dips. Those at the Fermi level are averaged over about 0.1 eV, so beside a steep edge they take in its tail.", "The rest of the states lies in shells that aren't named, such as most elements' outer s, or in no orbital, as between the atoms. Most metals' empty p shells aren't projected on, so their neighbours' counts and shares take in part of that weight.", "These states are calculated without spin–orbit coupling, which would split Ta 5d.", "The remaining notes are on the crystal's structure and ground state.", "r²SCAN puts the magnetic metals Cr, Fe and Co too low in energy beside many of their compounds, so one that has been made can seem unstable, most of all where that element is among its competing phases.", "r²SCAN can give a metal moments that are too large, or that the real one lacks, and can choose the wrong order."], "values": {"filled_shells": {"Ta 5d": {"electrons_per_atom": 3.9, "centre_eV": -3.47, "lower_mark_eV": null, "upper_mark_eV": -0.8}, "Cr 3d": {"electrons_per_atom": 5.0, "centre_eV": -2.57, "lower_mark_eV": -6.1, "upper_mark_eV": -0.5}, "Ga 4s": {"electrons_per_atom": 1.2, "centre_eV": -6.47, "lower_mark_eV": -9.3, "upper_mark_eV": -3.0}, "Ga 4p": {"electrons_per_atom": 2.2, "centre_eV": -3.29, "lower_mark_eV": -7.9, "upper_mark_eV": -1.0}, "C 2p": {"electrons_per_atom": 3.3, "centre_eV": -4.82, "lower_mark_eV": -6.6, "upper_mark_eV": -2.8}}, "states_at_the_fermi_level_per_eV_per_atom": 0.33, "mean_states_per_eV_per_atom_in_ranges_from_the_fermi_level": {"−1.5 to 0 eV": 0.45, "−0.3 to 0 eV": 0.35, "0 to 0.3 eV": 0.41, "0 to 1.5 eV": 0.44}, "shares_at_the_fermi_level_percent": {"Ta 5d": 45, "Cr 3d": 37, "Ga 4p": 10, "C 2p": 5, "Ga 4s": 1, "the rest": 3}, "states_at_the_fermi_level_per_eV_per_atom_of_its_element": {"Ta 5d": 0.6, "Cr 3d": 0.49, "Ga 4s": 0.014, "Ga 4p": 0.13, "C 2p": 0.066}}, "structure": {"cell": {"a": 3.054, "c": 13.069}, "sites": [["Ta", "2b", "1/3", "2/3", 0], ["Cr", "2b", "1/3", "2/3", 0.3272], ["Ga", "2b", "1/3", "2/3", 0.6683], ["C", "2a", 0, 0, 0.4001]], "relaxed_in": "r²SCAN", "starting_structure": "a calculated one from the Open Quantum Materials Database"}, "ground_state": {"method": "r²SCAN", "program": "our DFT code", "energy_above_hull_meV_per_atom": 93, "magnetic_order": "antiferromagnetic"}, "notes_on_the_results": {"notes": ["Part of Ta 5d lies far down, among the s bands, which pull its lower mark down to −8.5 eV, so that isn't given as a value.", "Within 1.5 eV of the Fermi level the density of states, per eV and atom and averaged over about 0.1 eV, is highest (0.85) at −0.45 eV. It stays above half of that from −0.68 to −0.23 eV. Within 1.5 eV of the Fermi level it is lowest (0.24) at −1.10 eV."]}, "run_times": {"this_property": ["Our DFT code, r²SCAN single point with density of states (8 atoms, 507 k-points, 3,125-point k-mesh for the density of states, spin-polarised): 64 s on 16 vCPUs (Intel Xeon)."]}}